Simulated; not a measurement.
{"step": "Rh(acac)(CO)2* → Rh(CH3C(O)CHC(CH2)O)(CO)2* + H*", "abbreviations": {"acac": "acetylacetonate, C5H7O2"}, "face": "Rh(100)", "about": "Part of a network of reactions for the thermal atomic layer deposition of Rh on itself. The slab was cut from the crystal at rev-vdW-DF2's lattice (a = 3.811 Å), and is 7.6 Å thick, with its lowest 60% of atoms held. In rev-vdW-DF2 its surface energy is 14% above that of the lowest face that was tried, (111). In rev-vdW-DF2's tests of this slab with Cl, CO and an adatom, a finer k-mesh than the energies' moved an energy of adsorption by up to 0.01 eV (0.6%), a wider cell (where the site was the same) by 0.007 eV (0.4%), and more held layers by 0.02 eV (1.1%), where the percentages are of those energies' mean size.", "method": "Plane-wave PAW DFT in our DFT code. rev-vdW-DF2 made the structures and vibrations, from starts that learned potentials proposed, and r²SCAN+rVV10, optB88-vdW and RPBE are single points on those structures. optB88-vdW is close kin to rev-vdW-DF2, so their agreement shows little, and RPBE has no dispersion, so it binds large fragments too weakly. A star marks what is adsorbed. Each fragment is alone in its cell on a clean face, where a film that grows is crowded and rough. Energies are electronic, with no zero-point energy unless they say so. The slab is Rh125, with its lowest 75 atoms held, in a cell of 1.82 nm² by 25 Å, with a dipole correction. Its k-mesh is 2×2 shifted for structures and 3×3 shifted for energies, which are extrapolated from a Gaussian smearing of 0.2 eV. Each energy had a search for lower electronic states. rev-vdW-DF2's also tested for a magnet, and the other methods have spin only where it found one. Wavenumbers are with the slab held still, so by the reduced mass the stretch of a bond to one of its atoms is too low, by up to about half where that atom is much the lighter. Reactants and products are each at their lowest found, and apart, from runs that aren't among those timed here. For a metal complex that any cycle doses, a whole silane, H2, O2, O3 and N2O, that is only among the forms in which it lands from the gas. Free molecules and solids were relaxed in rev-vdW-DF2 too, in cells and meshes of their own, and each method has one cutoff for them and the slab. Atoms count as bonded within 1.22 times the sum of their covalent radii plus 0.1 Å, and hollows of different stacking aren't told apart.", "search": "The learned potential PET-MAD began 18 scans and 40 guesses with the bonds half made, and refined the lowest, which it also tried at 24 other places. Another learned potential climbed from 32 copies of the lowest tops. DFT tried 3 of the lowest paths, and a lower one may exist. Moves between sites and conformers are taken to be faster than the step. One calculator jumped between all these structures, which is the likely cause of any warning on its trajectory's energy.", "known_errors": ["Against 15 barriers of small molecules on Ru, Rh, Ir and NiAl, derived from measurements (three are those of functionals that match molecular beams, one of them RPBE), the mean absolute error was 0.41 eV (46% of the mean size) in rev-vdW-DF2, 0.50 (55%) in r²SCAN+rVV10, 0.35 (39%) in optB88-vdW and 0.16 (18%) in RPBE. On average rev-vdW-DF2 put the 7 from the gas 0.56 eV (77%) too low, the 5 splittings on the surface 0.29 eV (31%) too low and the 3 recombinations 0.28 eV (22%) too high. In rev-vdW-DF2, 29 differences between them of over 0.2 eV (0.87 on average) were 58% off, and 86% had the right sign. So rev-vdW-DF2 missed our pass mark (0.2 eV and 25%, with differences under 50% off and 85% right in sign). RPBE met it. Trends between faces are barely tested. No measured case had a halogen, a precursor or a large ligand, or was on Mo or a silicide.", "In all 26 whole reactions that were checked against tabulated enthalpies (of metal halides, carbonyls and RuO₄), all four methods put the way from the gaseous precursor to the film too far uphill, by a mean 1.6 to 1.9 eV a molecule (47% to 57% of the mean size). Their spread doesn't show this error, and how it's shared among the steps is unknown.", "A random 162 steps were searched again on PET-MAD alone, about three times as hard and from another seed. In rev-vdW-DF2 its top was over 0.1 eV lower (about 14% of a typical barrier) in 24, and that much higher in 11. Only 10 of the lower ones were converged saddles that lead to the products, and those were at most 0.5 eV lower.", "As a test of the program alone, VASP made r²SCAN+rVV10 single points on the same structures for 1099 steps of smaller fragments without spin. Its barriers differed from our DFT code's by a mean 0.004 eV (0.6% of their mean size), and by at most 0.03."], "outcome": "The top is a saddle that was converged on DFT's forces, with a negative curvature along its mode. DFT relaxations from its two sides gave the structures before and after it. Those could stop at 0.05 eV/Å, so either may be a shelf and no true minimum.", "top_above_the_reactants_eV": {"rev-vdW-DF2": 0.5, "r²SCAN+rVV10": 0.51, "optB88-vdW": 0.53, "RPBE": 0.44, "range": "0.09 eV, 18% of their mean size (0.03 eV without RPBE)"}, "top_above_the_free_molecule_eV": {"rev-vdW-DF2": -3.58, "r²SCAN+rVV10": -4.37, "optB88-vdW": -3.47, "RPBE": -0.88, "range": "3.49 eV, 113% of their mean size (0.90 eV without RPBE)", "signs": "agree"}, "reaction_energy_eV": {"rev-vdW-DF2": -0.14, "r²SCAN+rVV10": -0.26, "optB88-vdW": -0.08, "RPBE": 0.04, "range": "0.30 eV, 231% of their mean size (0.18 eV without RPBE)", "signs": "differ, but only by RPBE's"}, "rates": {"about": "By transition-state theory, at kT/h over the highest in free energy of the top and the two sides, with no tunnelling, diffusion or count of equivalent paths. Where two fragments meet, a constant is per site, and is to be multiplied by both coverages. The adsorbate's atoms vibrate harmonically on a rigid slab, with imaginary modes and those under 50 cm⁻¹ raised to that, which understates the entropy of what is loosely bound.", "°C": [200, 300, 400], "forward": {"rev-vdW-DF2_zero_point_change_to_the_top_eV": -0.14, "rev-vdW-DF2_prefactor_over_the_top_at_300_°C_per_s": "1.4e+13", "log10_rate_constant_per_s": {"rev-vdW-DF2": [9.2, 9.9, 10.5], "r²SCAN+rVV10": [9.1, 9.9, 10.4], "optB88-vdW": [8.9, 9.7, 10.3], "RPBE": [9.8, 10.5, 10.9], "range": [0.9, 0.8, 0.6], "range_without_RPBE": [0.3, 0.2, 0.2]}}, "backward": {"rev-vdW-DF2_zero_point_change_to_the_top_eV": 0.0, "rev-vdW-DF2_prefactor_over_the_top_at_300_°C_per_s": "2.1e+13", "log10_rate_constant_per_s": {"rev-vdW-DF2": [6.4, 7.6, 8.5], "r²SCAN+rVV10": [5.0, 6.5, 7.6], "optB88-vdW": [6.8, 8.0, 8.8], "RPBE": [8.9, 9.7, 10.3], "range": [3.9, 3.2, 2.7], "range_without_RPBE": [1.8, 1.5, 1.2]}}, "from_the_gas": {"about": "Of an ideal gas that is trapped at every collision, and then either leaves or takes this step, on 15 sites a nm².", "collisions_per_site_and_s_at_10_Pa": [5000.0, 4600.0, 4200.0], "log10_chance_per_collision": {"rev-vdW-DF2": [0.0, 0.0, 0.0], "r²SCAN+rVV10": [0.0, 0.0, 0.0], "optB88-vdW": [0.0, 0.0, 0.0], "RPBE": [0.0, 0.0, 0.0], "range": [0.0, 0.0, 0.0], "range_without_RPBE": [0.0, 0.0, 0.0]}}}, "in_rev-vdW-DF2": {"apart": {"Rh(acac)(CO)2*": "Rh to 4 Rh; C to 1 Rh (×4); O to 1 Rh (×2); C to 2 Rh", "Rh(CH3C(O)CHC(CH2)O)(CO)2*": "Rh to 4 Rh; C to 1 Rh (×6); O to 1 Rh (×2)", "H*": "H to 2 Rh"}, "along_the_path": {"before": {"eV_against_the_top_on_the_structures_mesh": -0.3, "parting_C11–H13_Å": 1.1, "bonded": "Rh to 4 Rh; C to 1 Rh (×4); O to 1 Rh"}, "top": {"eV_against_the_top_on_the_structures_mesh": 0.0, "parting_C11–H13_Å": 1.44, "bonded": "Rh to 4 Rh; C to 1 Rh (×5); H to 1 Rh; O to 1 Rh"}, "after": {"eV_against_the_top_on_the_structures_mesh": -0.44, "parting_C11–H13_Å": 2.54, "bonded": "Rh to 4 Rh; C to 1 Rh (×5); H to 2 Rh; O to 1 Rh"}}, "at_the_top": {"bonds_to_the_slab_Å": {"Rh1–Rh(s)": [2.64, 2.7, 2.79, 2.81], "C8–Rh(s)": [2.23], "C10–Rh(s)": [2.21], "C11–Rh(s)": [2.24], "H13–Rh(s)": [1.74], "O15–Rh(s)": [2.14], "C16–Rh(s)": [1.96], "C18–Rh(s)": [1.9]}, "own_bonds_Å": {"C2–C6": 1.5, "Rh1–O7": 2.1, "C6–O7": 1.27, "C6–C8": 1.45, "C8–C10": 1.48, "C10–C11": 1.46, "Rh1–O15": 2.15, "C10–O15": 1.35, "Rh1–C16": 2.01, "C16–O17": 1.18, "Rh1–C18": 2.12, "C18–O19": 1.18}, "bader_charge_e": -0.55, "bader_charges_e": {"Rh1": 0.58, "C2": 0.01, "C6": 0.79, "O7": -1.08, "C8": -0.11, "C10": 0.54, "C11": -0.08, "O15": -1.02, "C16": 0.84, "O17": -1.08, "C18": 0.83, "O19": -1.08}, "work_function_eV": {"clean": 5.37, "with_it": 5.06}, "d_band_centre_of_the_bonded_atoms_when_clean_eV": -1.69, "largest_move_of_a_slab_atom_Å": 0.22, "wavenumbers_cm-1": "681i 46 60 78 85 90 106 115 135 144 189 199 212 239 242 257 307 310 371 381 392 400 404 419 428 442 464 541 551 611 670 769 859 887 918 981 995 1028 1069 1139 1215 1245 1336 1372 1399 1403 1420 1447 1488 1812 1832 2934 2998 2999 3004 3036 3090", "structure_Å": "Rh1 0.00 0.00 1.96; C2 -2.79 3.10 3.31; H3 -3.67 2.51 2.99; H4 -2.74 3.03 4.41; H5 -2.93 4.15 3.02; C6 -1.54 2.50 2.74; O7 -1.43 1.24 2.86; C8 -0.54 3.39 2.19; H9 -0.67 4.43 2.53; C10 0.89 3.01 2.10; C11 1.93 3.98 2.41; H12 1.62 4.94 2.82; H13 2.81 4.32 1.33; H14 2.79 3.53 2.93; O15 1.29 1.72 2.09; C16 -1.26 -1.56 2.10; O17 -1.74 -2.12 3.02; C18 1.67 -1.30 2.07; O19 2.14 -1.50 3.13; Rh(s) 1.56 -1.51 0.19; Rh(s) 1.59 1.22 0.03; Rh(s) -1.24 -1.55 0.14; Rh(s) -1.20 1.20 -0.07; Rh(s) -1.19 3.86 0.11; Rh(s) 1.53 3.95 0.21"}}, "notes": ["Whatever has over nine atoms other than H is in a wider cell than the rest. Each energy is taken against its own cell's clean slab."], "run_times": ["a search for a fragment's poses with the learned potential PET-MAD (144 atoms): 5,538 s on 16 vCPUs (Intel Xeon).", "a search for a step's saddles with the learned potential PET-MAD (144 atoms): 1,855 s on 16 vCPUs (Intel Xeon).", "rev-vdW-DF2 search for a saddle and its ends in our DFT code, with the learned potential PET-MAD choosing the steps, 2 runs (144 atoms): 2,309 to 3,996 s each on 16 vCPUs (AMD EPYC, Intel Xeon).", "rev-vdW-DF2 relaxation of a slab in our DFT code (125 atoms): 209 s on 16 vCPUs (Intel Xeon).", "a run of our DFT code that needed more memory, 2 runs (125 to 144 atoms): 912 to 1,081 s each on 16 vCPUs (Intel Xeon).", "rev-vdW-DF2 single point on a slab in our DFT code, with a search for lower electronic states, 2 runs (125 to 144 atoms): 517 to 1,073 s each on 32 vCPUs (AMD EPYC, Intel Xeon).", "r²SCAN+rVV10 single point on a slab in our DFT code, with a search for lower electronic states, 2 runs (125 to 144 atoms): 561 to 590 s each on 16 vCPUs (AMD EPYC, Intel Xeon).", "optB88-vdW single point on a slab in our DFT code, with a search for lower electronic states, 2 runs (125 to 144 atoms): 151 to 246 s each on 16 vCPUs (AMD EPYC, Intel Xeon).", "RPBE single point on a slab in our DFT code, with a search for lower electronic states, 2 runs (125 to 144 atoms): 229 to 285 s each on 16 vCPUs (AMD EPYC, Intel Xeon).", "rev-vdW-DF2 single point on a slab in our DFT code, with a search for lower electronic states (125 atoms): 210 s on 16 vCPUs (Intel Xeon).", "searches for saddles and their ends with a learned potential, and not DFT (144 atoms): 28 s on one shared H100.", "rev-vdW-DF2 force constants of an adsorbate by finite differences in our DFT code, 4 runs (144 atoms): 1,083 to 2,507 s each on 16 vCPUs (AMD EPYC, Intel Xeon)."]}